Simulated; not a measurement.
{"formula": "BaMg(CO3)2", "space_group": "R-3", "property": "point defect", "of": {"defect": "Al on Mg's site"}, "method": {"name": "HSE06 supercell at one k-point, with the atoms held where r²SCAN left them after a search in PBEsol, and corrected for its size", "program": "VASP 6.6.1, with our DFT code for the band gap and the permittivities, and pydefect 0.10.1 for the correction"}, "notes": ["Charges from +1 to −3 were calculated, in a supercell of 60 atoms whose images lie 9.5 Å apart. There, at one mean-value k-point, away from Γ, VASP relaxed 19 defect structures with PBEsol, and then, with r²SCAN, the best at each charge that the defect held. A relaxation stops, often at its first step in the second functional, once it is predicted to gain under 4 meV more in the first or 8 meV in the second, and that gain is counted. One that runs out of steps may have up to 50 meV left. The size correction (after Kumagai and Oba) uses a static permittivity of 9.2 to 12.8 by axis.", "This Al has its usual valence at a charge of +1, so at −2 and −3 the last electrons may be trapped on the host's atoms beside it. Only the nearest neighbours are listed, so longer bonds may be left out.", "The remaining notes are on the crystal's structure and ground state.", "The gap in r²SCAN is typically 20 to 30% too narrow, by our tests."], "caution": "Some of these results are doubtful; see the notes after them.", "structure": {"cell": {"a": 5.031, "c": 16.669}, "sites": [["Ba", "3a", 0, 0, 0], ["Mg", "3b", 0, 0, 0.5], ["C", "6c", 0, 0, 0.2395], ["O", "18f", 0.0408, 0.4908, 0.9083]], "relaxed_in": "r²SCAN", "starting_structure": "a calculated one from the Alexandria database"}, "values": {"host_band_gap_eV": 6.25, "stable_charges": null, "transition_levels": [{"charges": "+1/0", "above_valence_band_eV": 5.21, "below_conduction_band_eV": 1.04}, {"charges": "0/-2", "above_valence_band_eV": null, "below_conduction_band_eV": null}, {"charges": "-2/-3", "above_valence_band_eV": 5.82, "below_conduction_band_eV": 0.44}]}, "ground_state": {"method": "r²SCAN", "program": "our DFT code", "energy_above_hull_meV_per_atom": 2, "magnetic_order": "none"}, "notes_on_the_results": {"notes": ["VASP then ran HSE06 on five of the defect's structures and on the perfect cell, with the atoms held. Those are the states that were stable in r²SCAN or might become so, and the hybrid hasn't tested any other charge. The valence-band top is the perfect cell's highest level, moved by r²SCAN's step from its k-point to the true top, and the gap of 6.3 eV is HSE06's by our DFT code.", "At a charge of −1 it was run only without spin, between two states that have spin. So a lower state there may have been missed, and the level that skips it isn't settled.", "As the Fermi level rises through the gap, the defect's charge seems to go from +1 to 0, then −2, then −3. (+1/0) lies 5.21 eV above the valence-band top and 1.04 eV below the conduction-band bottom. (0/−2) isn't settled, and came out 5.48 eV above the valence-band top and 0.77 eV below the conduction-band bottom. It takes more than one electron at once (negative U), and there the charge −1 lies 0.45 eV higher. (−2/−3) lies 5.82 eV above the valence-band top and 0.44 eV below the conduction-band bottom.", "Counting from the valence-band top, the study from r²SCAN's energies, in the same gap, has (+1/0) at 4.11 eV; (0/−3) unsettled at 5.81 eV. That study's energy at a charge of 0 isn't plain r²SCAN's, whose self-interaction tends to spread a carrier. The trapped electron's energy is taken from its orbital, as calculated in the same structure without that carrier. Not all of that study's levels are settled.", "At a charge of +1, it has 6 O at 1.90 to 1.92 Å, where Mg had 6 O at 2.06 Å. At a charge of 0, with one unpaired electron and 56% of the atoms' spin on one C, it has 6 O at 1.83 to 1.95 Å, where Mg had 6 O at 2.06 Å. At a charge of −2, with one unpaired electron and 56% of the atoms' spin on one C, it has 6 O at 1.81 to 2.00 Å, where Mg had 6 O at 2.06 Å. At a charge of −3, it has 6 O at 1.81 to 2.00 Å, where Mg had 6 O at 2.06 Å.", "With self-interaction taken out, the study in r²SCAN traps an electron 2.14 eV from the conduction-band bottom, at a charge of 0. Methods can differ by half an eV or more on such a carrier, even on one structure.", "In the study in r²SCAN, the last electron at a charge of −3 is bound hardly more deeply, if at all, than one that traps itself in the perfect crystal, which gains 1.62 eV with its self-interaction avoided. So it may belong or pass to the host, and that charge may not be stable. HSE06 often makes so wide a gap too narrow, by a few tenths of an eV or, in the widest, by over 2 eV, so levels may lie further from one edge or both than is given, and one just inside the true gap may be missed.", "Another form of this crystal is 1 meV per atom lower, so this one may be unstable to a distortion that this supercell can't hold."], "on_the_method": {"known_error": "Twenty donors' levels were 0.13 eV from measured ones on average, but the eight deeper than 0.1 eV were 0.3 off and the worst 1.2."}}, "run_times": {"this_property": ["Our DFT code, r²SCAN single point, 2 runs (10 atoms): 4 s (81 k-points) and 7 s (320 k-points) on 4 vCPUs (Intel Xeon).", "Our DFT code, HSE06 single point (10 atoms, 50 k-points): 8 s on 16 vCPUs (AMD EPYC).", "Our DFT code, r²SCAN single point with band energies (10 atoms, 196 k-points, bands at 4 k-points): 7 s on 4 vCPUs (Intel Xeon).", "Our DFT code, r²SCAN DFPT Γ-point phonons, permittivity and Born charges with their ground state (10 atoms, 81 k-points, further k-points of its own for the field's response): 10 s on 16 vCPUs (AMD EPYC).", "pydefect, finite-size charge corrections, 31 runs: 2 to 3 s each on 4 vCPUs, summing to 78 s.", "Its runs, timed or not, include those on the perfect crystal, and the semilocal search for the defect's structures."]}}